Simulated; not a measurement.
{"formula": "CsTl4Cl5", "space_group": "Immm", "property": "spin–orbit splittings at the band edges", "method": {"name": "r²SCAN with spin–orbit coupling", "program": "dft", "known_error": "In our tests on 11 semiconductors with no atom heavier than tellurium, r²SCAN's split-off energies were typically 5% under the measured ones (in Carrier and Wei, arXiv:cond-mat/0403409), while its gaps are usually too narrow, and its spin splittings have had only one test against measurement (Sakano et al., arXiv:1205.3005)."}, "notes": ["The bands, and so the gap, were made self-consistent with spin–orbit coupling, with no atom moved.", "The crystal has an inversion, which with time reversal keeps every level twofold, so no band's spins are split.", "Coordinates of k are in the reciprocal axes of the conventional cell.", "The remaining notes are on the crystal's structure and ground state.", "Without spin–orbit coupling, the gap in r²SCAN+rVV10 of a halide of Tl or Pb is typically about 10% too narrow.", "With spin–orbit coupling a gap in r²SCAN+rVV10 is usually too narrow, so it needn't be nearer the real one than the gap without."], "values": {"r²SCAN_gap_without_the_coupling_eV": 3.08, "r²SCAN_gap_with_the_coupling_eV": 2.83, "valence_top_at": "zone-boundary point k = (0.5, 0.5, 0.5)", "conduction_bottom_at": "near k = (0, 0.46, 0.96)", "valence_spin_splitting_meV": 0, "valence_spin_splitting_coefficient_α_eV_Å": 0, "conduction_spin_splitting_meV": 0, "conduction_spin_splitting_coefficient_α_eV_Å": 0}, "structure": {"cell": {"a": 4.563, "b": 6.488, "c": 22.883}, "sites": [["Cs", "2a", 0, 0, 0], ["Tl", "4i", 0, 0, 0.2056], ["Tl", "4i", 0, 0, 0.3988], ["Cl", "2d", 0.5, 0, 0.5], ["Cl", "4j", 0.5, 0, 0.1114], ["Cl", "4j", 0.5, 0, 0.305]], "relaxed_in": "r²SCAN+rVV10", "starting_structure": "a calculated one from the Alexandria database"}, "ground_state": {"method": "r²SCAN+rVV10", "program": "dft", "energy_above_hull_meV_per_atom": 46, "magnetic_order": "none"}, "notes_on_the_results": {"notes": ["Without the coupling, neither edge is a threefold level that lies clear of the other bands, so no split-off energy is given."]}, "run_times": {"this_property": ["r²SCAN single point, 2 runs (10 atoms): 6 s (25 k-points) and 9 s (120 k-points) on 4 vCPUs (AMD EPYC).", "r²SCAN single point with band energies, 3 runs (10 atoms, 25 k-points): from 6 s (bands at 19 k-points) to 13 s (bands at 52 k-points) on 4 vCPUs (AMD EPYC), summing to 29 s.", "r²SCAN+SOC single point with band energies (10 atoms, 25 k-points, with a search for the band edges over many further k-points): 14 s on 16 vCPUs (Intel Xeon).", "Together these used 6.7 vCPU-minutes."]}}